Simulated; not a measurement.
{"formula": "Ta2MnPd9", "space_group": "P4/mmm", "property": "electric field gradients and quadrupole couplings", "method": {"name": "r²SCAN", "program": "our DFT code", "known_error": "In our tests on 74 crystals, none a known magnet or with a U, 83 quadrupole couplings lay typically 10% from the measured ones, but small ones can be far off, and in four salts with nearly degenerate d orbitals Fe's Mössbauer splittings were mostly 1.6 to 3 times too large."}, "notes": ["The gradients are for atoms at rest. Vzz is the tensor's principal value of largest size. A coupling is the size of eQVzz/h, for the isotope's tabulated quadrupole moment Q (Stone, IAEA, INDC(NDS)-0833, 2021). A site's number counts its element's sites in the structure's order.", "Spin–orbit coupling is left out, which can move the gradients at and beside Ta. In our tests it moved some heavy elements' by next to nothing, and Bi's in Bi₂Se₃ by over half.", "At Pd1, Pd2, Pd3 and Pd4, a coarser mesh of k-points may change the gradient by up to a quarter, or by 0.04 × 10²¹ V/m² where it is small.", "The gradients are those of the magnetic state, whose order, uneven filling of the orbitals or slight distortion can give a site a gradient or an asymmetry that the structure's symmetry forbids. Where it makes a site's atoms differ, the largest is given. An NQR line leaves out the hyperfine field of that order, which would split it.", "The remaining notes are on the crystal's structure and ground state.", "r²SCAN can give a metal moments that are too large, or that the real one lacks, and can choose the wrong order."], "caution": "Some of these results are doubtful; see the notes after them.", "structure": {"cell": {"a": 3.925, "c": 11.79}, "sites": [["Ta", "2g", 0, 0, 0.3254], ["Mn", "1a", 0, 0, 0], ["Pd", "1c", 0.5, 0.5, 0], ["Pd", "2e", 0, 0.5, 0.5], ["Pd", "2h", 0.5, 0.5, 0.3372], ["Pd", "4i", 0, 0.5, 0.1712]], "relaxed_in": "r²SCAN", "starting_structure": "a calculated one from the Alexandria database"}, "values": {"sites": {"Ta": {"Vzz_1e21_V_per_m2": null}, "Mn": {"Vzz_1e21_V_per_m2": 0.95, "asymmetry": 0.03, "Vzz_axis": "along c", "isotope": "55Mn", "quadrupole_coupling_size_MHz": 7.59, "highest_NQR_line_MHz": 2.28}, "Pd1": {"Vzz_1e21_V_per_m2": -4.65, "asymmetry": 0.01, "isotope": "105Pd", "quadrupole_coupling_size_MHz": 74.2, "highest_NQR_line_MHz": 22.3}, "Pd2": {"Vzz_1e21_V_per_m2": -7.39, "asymmetry": 0.12, "isotope": "105Pd", "quadrupole_coupling_size_MHz": 118, "highest_NQR_line_MHz": 35.3}, "Pd3": {"Vzz_1e21_V_per_m2": -8.32, "asymmetry": 0.0, "isotope": "105Pd", "quadrupole_coupling_size_MHz": 133, "highest_NQR_line_MHz": 39.8}, "Pd4": {"Vzz_1e21_V_per_m2": -8.26, "asymmetry": 0.22, "isotope": "105Pd", "quadrupole_coupling_size_MHz": 132, "highest_NQR_line_MHz": 39.2}}}, "ground_state": {"method": "r²SCAN", "program": "our DFT code", "energy_above_hull_meV_per_atom": 21, "magnetic_order": "antiferromagnetic"}, "notes_on_the_results": {"notes": ["In 10²¹ V/m², Vzz comes out as +0.31 (asymmetry 0.12) at Ta. That isn't given as a value, since it changes much with the k-points.", "By Löwdin's projections, Mn's d orbitals hold 5.39 electrons, and dxy + dx²−y² − (dxz + dyz)/2 − dz² is +0.03, with z along the axis of Vzz. These counts move charge from anions to cations, so they compare only between sites with like neighbours, and to about 0.03 electron. A positive imbalance makes Vzz more positive, but uneven p orbitals, which aren't counted, often outweigh it.", "The gradient at Pd1, Pd2, Pd3 and Pd4 is what is left of large parts that cancel. In our repeats of gradients over 0.3 × 10²¹ V/m² that passed our other checks, our DFT code's and VASP's sizes differed by over a quarter at 3 of 36 sites of Pd and 12 of 55 of Pt."]}, "run_times": {"this_property": ["Our DFT code, r²SCAN single point with electric field gradients, 2 runs (24 atoms, spin-polarised): 55 s (320 k-points) and 85 s (528 k-points) on 16 vCPUs (AMD EPYC).", "Our DFT code, r²SCAN single point (24 atoms, 400 k-points, spin-polarised): 1.9 min on 16 vCPUs (Intel Xeon).", "Together these used 67 vCPU-minutes."]}}